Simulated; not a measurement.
{"formula": "La4Co3Ga16", "space_group": "P4/mmm", "property": "optical response and colour of a metal", "method": {"name": "r²SCAN", "program": "dft", "known_error": "In our tests on 21 metals, its reflectance near 633 nm missed the measured one by 4 percentage points in the median, but by 19 to 28 in copper, TiN and AuAl₂, and in an earlier test by 38 in VN."}, "notes": ["The spectrum is that of independent particles, without local fields or spin–orbit coupling. The free electrons' damping isn't calculated, but taken as 0.1 eV. The transitions between bands are smeared by 0.1 eV, and their lifetimes, which would smooth peaks and dips, are left out.", "A reflectance is a flat surface's at normal incidence, and the colour is that of its mirror reflection in daylight. They and ε are means over polarisations. The film is free-standing and has that mean ε, and the sunlight is AM1.5G. The sphere is far smaller than the wavelength, and a value for a range is a mean over photon energy.", "r²SCAN misplaces the f levels of La, so the transitions from or to them are unreliable.", "The lowest plasmon is taken as the first energy at which ε₁ rises through zero with an ε₂ under 2, or under 5 if that zero is sharp. The strongest peak of energy loss can lie far higher. Over 8 eV ε₁ often grazes zero, so the plasmon can be many eV wide, and another zero could have counted. Its energy hasn't been tested against measurement.", "The remaining notes are on the crystal's structure and ground state.", "r²SCAN puts the magnetic metals Cr, Fe and Co too low in energy beside many of their compounds, so one that has been made can seem unstable, most of all where that element is among its competing phases."], "structure": {"cell": {"a": 6.151, "c": 11.429}, "sites": [["La", "4i", 0, 0.5, 0.1979], ["Co", "1a", 0, 0, 0], ["Co", "2e", 0, 0.5, 0.5], ["Ga", "2g", 0, 0, 0.2228], ["Ga", "2h", 0.5, 0.5, 0.1837], ["Ga", "4j", 0.2815, 0.2815, 0], ["Ga", "8r", 0.247, 0.247, 0.3902]], "relaxed_in": "r²SCAN", "starting_structure": "a calculated one from the Alexandria database"}, "values": {"unscreened_plasma_energy_of_free_electrons_eV": 2.46, "least_unscreened_plasma_energy_over_polarisations_eV": 1.46, "polarisation_of_plasmon_and_onset": "across c", "lowest_plasmon_eV": 14.15, "interband_onset_eV": null, "reflectance_percent": {"450 nm": 61, "550 nm": 60, "633 nm": 61, "650 nm": 61}, "permittivity_at_633_nm": {"ε1": 1.1, "ε2": 34}, "interband_ε2": {"0.5 eV": 32, "0.75 eV": 33, "1 eV": 45, "1.25 eV": 42, "1.5 eV": 40, "2 eV": 33, "3 eV": 20, "5 eV": 8.0}, "colour_CIELAB": {"L*": 82, "a*": 2, "b*": -1, "C*": 2}, "sunlight_absorbed_by_an_opaque_piece_percent": 39, "daylight_through_a_10_nm_film_percent": 14, "width_of_hyperbolic_range_eV": 0.0, "absorption_of_a_small_sphere_in_water_um2_per_um3": {"400 to 700 nm": 10, "700 to 1350 nm": 3.0}, "mean_interband_ε2_from_800_to_2500_nm": 39}, "ground_state": {"method": "r²SCAN", "program": "dft", "energy_above_hull_meV_per_atom": 68, "magnetic_order": "none"}, "notes_on_the_results": {"notes": ["The free electrons' plasma energy is 2.46 eV (2.8 across c and 1.5 along c). The plasmon is given for light polarised across c, where the crystal conducts best. That polarisation's ε₁ first rises through zero at 0.43 eV, but with an ε₂ of 40 that is too damped to count as a plasmon. The lowest zero that is sharp, or has little loss, is the plasmon at 14.15 eV.", "Up to 8 eV, the mean ε₂ of the transitions between bands has a local peak of 44 at 1.0 eV. For light polarised across c, the ε₂ of the transitions between bands is already over 1 at 0.3 eV, the lowest energy that is looked at, so no onset is given. A clear window, in which it stays under 1 just above the plasmon, is looked for only where the plasmon lies under 5 eV.", "The absorption of a small sphere of it in water has no strong, clear peak between 0.5 and 5 eV, but rises to 65 μm² per μm³ by 5 eV. The sphere's plasmon needs ε₁ near −3.5 and a small ε₂.", "From 0.3 eV, the lowest energy that is looked at, to 0.42 eV, ε₁ is negative for one polarisation and positive for another. But to count as hyperbolic it has to be larger in size than ε₂ in both, and no such range is 0.05 eV wide. Within that stretch it comes nearest at 0.30 eV, where ε is −36 + 69i across c and 41 + 52i along c."]}, "run_times": {"this_property": ["r²SCAN single point with independent-particle optics (23 atoms, 150 k-points, 75-point k-mesh for the optics, 341 bands, k·p interpolation between the k-points): 35 s on 16 vCPUs (AMD EPYC)."]}}